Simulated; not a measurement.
{"material": "Ni(001) on La₂SiO₅(−101) (X1 oxyorthosilicate structure)", "family": "metal films on oxides and halides", "design": {"metal": "Ni(001)", "substrate": "La2SiO5(-101)"}, "interface": "Ni(001) on La₂SiO₅(−101) (X1 oxyorthosilicate structure)", "metal_structure": "fcc", "model": "A clean film on a clean face, at 0 K. It is strained to a common cell with at least six of its atoms to a layer, and never to a smaller one or a multiple of that, even where the two lattices match, so it usually meets the face at many different sites. The work of adhesion is the work to part them, or twice the metal's surface energy if that is less. The contact angle follows from it by the Young–Dupré equation.", "method": "r²SCAN+rVV10 with PAW at 450 eV, in the DFT code. The learned potential PET-MAD searched for the face's reconstruction and the film's placing, and DFT relaxed the lowest that it found, with the ceramic's lower half held and the film's outer layers rigid. There is no dipole correction. Each material's crystal and surface energy, and an insulator's band edges, were calculated once beforehand, and aren't among this design's timed runs.", "check_against_measurements": {"summary": "The work of adhesion was compared with published wetting, mostly read at second hand (Harding 1970, Ogino 1973, Li 1992, Gladkikh 2015, and others). Nearly all is of liquid drops, whose works were divided by 0.78, the median ratio of the liquids' measured tensions to the calculated surface energies. On 46 pairs, changes were 0.73 J/m² off, against 0.84 for predicting none, but changes of substrate alone were no better than predicting none, and Fe, Co and Ni on silica came out about 1 J/m² too low. So the least change is supported only for a change of metal. A single contact angle, fitted to all pairs, does better, at 0.60. Pairs that reacted in the laboratory were left out, though some are allowed here, such as Ti on MgO. The angle was not scored, and the height and the barrier are unchecked. Three pairs that were found later, on Y₂O₃ and BaTiO₃, were missed by 0.4 to 0.6 J/m², and leave those figures nearly as they are. Only 16 of the listed crystals were compared, so the rest are unchecked, as are films of Sb, Bi and compounds.", "properties": {"work of adhesion": {"bar": "missed, with an error in a change of 0.73 J/m² where at most 0.45 was allowed, and 73% of signs right where 80% were needed", "least_change_taken_as_resolved": "0.8 J/m²"}}, "failed": {"a work of adhesion's change between two substrates": "an error in a change of 0.68 J/m², against a bar of 0.45 and 0.60 for predicting no change"}}, "warnings": ["The pair was screened for reactions by a potential with no spin, which can miss this metal's."], "work_of_adhesion_J_per_m2": 1.45, "work_to_part_J_per_m2": 1.45, "work_to_part_before_sides_relax_J_per_m2": 1.74, "work_to_part_by_PET_MAD_J_per_m2": 1.04, "given_back_as_sides_relax_J_per_m2": {"film": 0.17, "ceramic": 0.11}, "contact_angle_degrees": 120, "metal_surface_energy_J_per_m2": 2.91, "ceramic_surface_energy_mean_of_both_faces_J_per_m2": 0.92, "first_layer_above_highest_ceramic_atom_angstrom": 1.63, "first_layer_to_nearest_ceramic_atom": {"Ni–O": {"least_angstrom": 1.99, "mean_angstrom": 2.62, "film_atoms": 12, "film_atoms_near_the_least": 6, "near_means_within_angstrom": 0.35}, "Ni–La": {"least_angstrom": 2.76, "mean_angstrom": 3.27, "film_atoms": 12, "film_atoms_near_the_least": 4, "near_means_within_angstrom": 0.35}, "Ni–Si": {"least_angstrom": 2.98, "mean_angstrom": 3.77, "film_atoms": 12, "film_atoms_near_the_least": 4, "near_means_within_angstrom": 0.35}}, "in_the_top_angstrom_of_a_cell_of_the_bare_face": "5 O and 2 La", "area_angstrom2": 72.4, "film_principal_strains": [0.0149, -0.0102], "angle_as_laid_between_film_shortest_in_plane_bond_and_face_shortest_repeat_degrees": 0.0, "k_mesh": [4, 3, 1], "electron_barrier_with_HSE06_edges_eV": 2.82, "ceramic_HSE06_gap_on_its_mesh_eV": 6.28, "barrier_range_over_the_middle_atoms_eV": 0.36, "barrier_definition": "The bulk's HSE06 conduction edge, lined up on the electrostatic potential at the slab's middle atoms, less the slab's r²SCAN+rVV10 Fermi level. The range is the span of those atoms' line-ups. That span is between single sites of a thin, relaxed slab, and isn't the mean's error. In 173 test designs the innermost atoms alone moved the mean by at most about 0.25 eV.", "bulk_HSE06_and_r2SCAN_edges_seconds_on_16_CPUs": 377, "crystals": ["La₂SiO₅ is indexed in P21/c, with a = 9.288 Å, b = 7.463 Å, c = 7.031 Å, β = 108.5°, as DFT relaxed it. It started from the Materials Project's entry mp-5152, which PET-MAD relaxed first."], "structure_relaxed_by_PET_MAD": {"cell_angstrom": [[0.0, 7.463, 0.0], [-9.705, 0.0, 0.0], [0.0, 0.0, 29.556]], "elements": ["O", "O", "O", "O", "O", "La", "La", "Si", "Si", "La", "La", "O", "O", "O", "O", "O", "O", "O", "O", "O", "O", "La", "La", "Si", "Si", "La", "La", "O", "O", "O", "O", "O", "O", "O", "O", "O", "O", "La", "La", "Si", "Si", "La", "La", "O", "O", "O", "O", "O", "O", "O", "O", "O", "O", "La", "La", "Si", "Si", "La", "La", "O", "O", "O", "O", "O", "Ni", "Ni", "Ni", "Ni", "Ni", "Ni", "Ni", "Ni", "Ni", "Ni", "Ni", "Ni", "Ni", "Ni", "Ni", "Ni", "Ni", "Ni", "Ni", "Ni", "Ni", "Ni", "Ni", "Ni", "Ni", "Ni", "Ni", "Ni", "Ni", "Ni", "Ni", "Ni", "Ni", "Ni", "Ni", "Ni", "Ni", "Ni", "Ni", "Ni", "Ni", "Ni", "Ni", "Ni", "Ni", "Ni", "Ni", "Ni"], "positions_angstrom": [[-1.15, 0.616, 5.5], [-4.599, 3.894, 5.762], [-7.136, 2.738, 5.928], [-2.465, 5.598, 6.047], [-7.154, 6.542, 6.165], [-2.511, 2.685, 6.361], [-8.574, 0.905, 6.425], [-1.699, 6.926, 6.542], [-5.698, 3.066, 6.633], [-8.412, 4.7, 6.858], [-4.842, 6.151, 6.825], [-0.263, 2.878, 7.126], [-4.922, 1.775, 7.206], [-0.341, 6.518, 7.402], [-2.771, 0.322, 7.454], [-6.142, 4.211, 7.765], [-2.663, 3.203, 8.635], [-6.057, 7.144, 8.937], [-8.469, 0.986, 8.927], [-3.936, 5.603, 9.116], [-8.627, 4.664, 9.195], [-3.975, 1.092, 9.443], [-0.358, 2.798, 9.576], [-3.194, 4.318, 9.734], [-7.126, 0.577, 9.789], [-0.274, 6.537, 9.946], [-6.35, 4.889, 10.086], [-1.666, 0.945, 10.34], [-6.379, 1.868, 10.385], [-1.83, 4.703, 10.556], [-4.241, 3.455, 10.637], [-7.688, 6.955, 10.896], [-4.112, 0.521, 11.832], [-7.556, 3.983, 12.129], [-0.266, 2.76, 12.175], [-5.458, 5.646, 12.332], [-0.416, 6.516, 12.403], [-5.44, 2.582, 12.672], [-1.825, 0.933, 12.768], [-4.678, 6.908, 12.939], [-8.619, 3.13, 13.028], [-1.758, 4.668, 13.143], [-7.849, 6.369, 13.284], [-3.151, 2.774, 13.559], [-7.918, 1.83, 13.664], [-3.334, 6.475, 13.768], [-5.688, 0.35, 13.85], [-9.156, 4.25, 14.112], [-5.646, 3.19, 14.99], [-9.018, 7.132, 15.382], [-1.753, 0.877, 15.356], [-6.708, 5.713, 15.41], [-1.912, 4.681, 15.551], [-6.93, 1.17, 15.998], [-3.267, 2.77, 15.986], [-6.103, 4.373, 16.028], [-0.42, 0.515, 16.219], [-3.338, 6.523, 16.309], [-9.414, 4.711, 16.464], [-4.689, 1.016, 16.775], [-9.425, 1.854, 16.808], [-4.704, 4.621, 16.854], [-7.215, 3.606, 16.947], [-0.957, 6.844, 17.32], [-9.478, 9.271, 18.775], [-7.059, 9.064, 18.979], [-4.642, 8.954, 18.638], [-11.944, 9.211, 18.943], [-9.434, 6.676, 18.895], [-7.046, 6.661, 18.946], [-4.649, 6.605, 19.013], [-11.914, 6.681, 18.914], [-9.531, 11.666, 19.066], [-7.124, 11.592, 18.822], [-4.584, 11.635, 18.766], [-11.888, 11.622, 18.947], [-10.717, 10.369, 20.628], [-8.261, 10.371, 20.616], [-5.825, 10.367, 20.526], [-3.48, 10.385, 20.553], [-10.689, 7.94, 20.589], [-8.3, 7.903, 20.6], [-5.838, 7.898, 20.619], [-3.421, 7.916, 20.591], [-10.713, 5.45, 20.645], [-8.259, 5.426, 20.606], [-5.864, 5.34, 20.582], [-3.418, 5.401, 20.6], [-9.491, 9.142, 22.322], [-7.065, 9.142, 22.322], [-4.639, 9.142, 22.322], [-11.917, 9.142, 22.322], [-9.491, 6.654, 22.322], [-7.065, 6.654, 22.322], [-4.639, 6.654, 22.322], [-11.917, 6.654, 22.322], [-9.491, 11.63, 22.322], [-7.065, 11.63, 22.322], [-4.639, 11.63, 22.322], [-11.917, 11.63, 22.322], [-10.704, 10.386, 24.056], [-8.278, 10.386, 24.056], [-5.852, 10.386, 24.056], [-3.426, 10.386, 24.056], [-10.704, 7.898, 24.056], [-8.278, 7.898, 24.056], [-5.852, 7.898, 24.056], [-3.426, 7.898, 24.056], [-10.704, 5.411, 24.056], [-8.278, 5.411, 24.056], [-5.852, 5.411, 24.056], [-3.426, 5.411, 24.056]]}, "structure_relaxed_by_DFT": {"cell_angstrom": [[0.0, 7.463, 0.0], [-9.705, 0.0, 0.0], [0.0, 0.0, 29.556]], "elements": ["O", "O", "O", "O", "O", "La", "La", "Si", "Si", "La", "La", "O", "O", "O", "O", "O", "O", "O", "O", "O", "O", "La", "La", "Si", "Si", "La", "La", "O", "O", "O", "O", "O", "O", "O", "O", "O", "O", "La", "La", "Si", "Si", "La", "La", "O", "O", "O", "O", "O", "O", "O", "O", "O", "O", "La", "La", "Si", "Si", "La", "La", "O", "O", "O", "O", "O", "Ni", "Ni", "Ni", "Ni", "Ni", "Ni", "Ni", "Ni", "Ni", "Ni", "Ni", "Ni", "Ni", "Ni", "Ni", "Ni", "Ni", "Ni", "Ni", "Ni", "Ni", "Ni", "Ni", "Ni", "Ni", "Ni", "Ni", "Ni", "Ni", "Ni", "Ni", "Ni", "Ni", "Ni", "Ni", "Ni", "Ni", "Ni", "Ni", "Ni", "Ni", "Ni", "Ni", "Ni", "Ni", "Ni", "Ni", "Ni"], "positions_angstrom": [[-1.15, 0.616, 5.5], [-4.599, 3.894, 5.762], [-7.136, 2.738, 5.928], [-2.465, 5.598, 6.047], [-7.154, 6.542, 6.165], [-2.511, 2.685, 6.361], [-8.574, 0.905, 6.425], [-1.699, 6.926, 6.542], [-5.698, 3.066, 6.633], [-8.412, 4.7, 6.858], [-4.842, 6.151, 6.825], [-0.263, 2.878, 7.126], [-4.922, 1.775, 7.206], [-0.341, 6.518, 7.402], [-2.771, 0.322, 7.454], [-6.142, 4.211, 7.765], [-2.663, 3.203, 8.635], [-6.057, 7.144, 8.937], [-8.469, 0.986, 8.927], [-3.936, 5.603, 9.116], [-8.627, 4.664, 9.195], [-3.975, 1.092, 9.443], [-0.358, 2.798, 9.576], [-3.194, 4.318, 9.734], [-7.126, 0.577, 9.789], [-0.274, 6.537, 9.946], [-6.35, 4.889, 10.086], [-1.666, 0.945, 10.34], [-6.379, 1.868, 10.385], [-1.83, 4.703, 10.556], [-4.241, 3.455, 10.637], [-7.688, 6.955, 10.896], [-4.115, 0.495, 11.818], [-7.549, 3.97, 12.116], [-0.259, 2.731, 12.155], [-5.466, 5.612, 12.33], [-0.42, 6.509, 12.384], [-5.443, 2.553, 12.654], [-1.832, 0.915, 12.756], [-4.676, 6.876, 12.924], [-8.609, 3.103, 13.006], [-1.741, 4.642, 13.124], [-7.845, 6.346, 13.266], [-3.145, 2.768, 13.544], [-7.889, 1.804, 13.63], [-3.324, 6.444, 13.746], [-5.684, 0.314, 13.846], [-9.152, 4.215, 14.098], [-5.64, 3.182, 14.966], [-9.037, 7.118, 15.334], [-1.765, 0.883, 15.335], [-6.761, 5.683, 15.416], [-1.905, 4.666, 15.539], [-6.929, 1.159, 15.965], [-3.285, 2.775, 15.955], [-6.112, 4.352, 16.012], [-0.422, 0.512, 16.184], [-3.334, 6.524, 16.259], [-9.387, 4.728, 16.426], [-4.685, 1.0, 16.722], [-9.399, 1.838, 16.768], [-4.714, 4.631, 16.833], [-7.209, 3.564, 16.934], [-0.953, 6.856, 17.3], [-9.477, 9.299, 18.775], [-7.064, 9.086, 19.031], [-4.644, 8.974, 18.641], [-11.945, 9.212, 18.996], [-9.422, 6.677, 18.91], [-7.042, 6.662, 18.989], [-4.639, 6.621, 19.063], [-11.931, 6.696, 18.94], [-9.52, 11.684, 19.131], [-7.14, 11.604, 18.843], [-4.578, 11.645, 18.788], [-11.883, 11.634, 19.008], [-10.707, 10.375, 20.662], [-8.263, 10.38, 20.654], [-5.822, 10.377, 20.568], [-3.47, 10.394, 20.597], [-10.684, 7.954, 20.619], [-8.296, 7.92, 20.638], [-5.835, 7.91, 20.648], [-3.419, 7.926, 20.634], [-10.711, 5.47, 20.672], [-8.257, 5.437, 20.652], [-5.858, 5.348, 20.615], [-3.414, 5.412, 20.64], [-9.486, 9.154, 22.388], [-7.06, 9.154, 22.388], [-4.634, 9.154, 22.388], [-11.913, 9.154, 22.388], [-9.486, 6.666, 22.388], [-7.06, 6.666, 22.388], [-4.634, 6.666, 22.388], [-11.913, 6.666, 22.388], [-9.486, 11.641, 22.388], [-7.06, 11.641, 22.388], [-4.634, 11.641, 22.388], [-11.913, 11.641, 22.388], [-10.7, 10.398, 24.121], [-8.274, 10.398, 24.121], [-5.847, 10.398, 24.121], [-3.421, 10.398, 24.121], [-10.7, 7.91, 24.121], [-8.274, 7.91, 24.121], [-5.847, 7.91, 24.121], [-3.421, 7.91, 24.121], [-10.7, 5.422, 24.121], [-8.274, 5.422, 24.121], [-5.847, 5.422, 24.121], [-3.421, 5.422, 24.121]]}, "run_times": ["search of a film's placings with PET-MAD (112 atoms): 123 s on 16 vCPUs (AMD EPYC).", "r²SCAN+rVV10 relaxation of a slab (112 atoms): 534 s on 60 vCPUs (AMD EPYC).", "r²SCAN+rVV10 relaxation of a slab, 4 runs (48 to 64 atoms): 81 to 1,211 s each on 16 vCPUs (AMD EPYC, Intel Xeon).", "r²SCAN+rVV10 levels of a slab (112 atoms): 223 s on 60 vCPUs (AMD EPYC)."]}